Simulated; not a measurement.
{"formula": "Ag2Cu2O3", "space_group": "I4_1/amd", "property": "lattice thermal conductivity", "of": {"temperature_K": 300}, "method": {"name": "the phonons' Boltzmann equation with three-phonon, four-phonon and isotope scattering but none by spins, and wave-like tunnelling between branches, on forces from r²SCAN", "program": "The DFT code, phono3py 4.13 and FourPhonon 1.3, with our own scripts for the force constants", "known_error": "In our test of r²SCAN near 300 K on 44 crystals that are bonded in three dimensions, it lay typically 13% above single crystals' measured values and 50% above polycrystals', and one in ten was off by a factor of 2. None of those was a metal or a magnet, or held hydrogen."}, "notes": ["The conductivity is a mean over directions, for the perfect lattice as it is at 0 K, whether or not that survives to this temperature.", "The force constants were fitted to the forces in 38 randomly displaced supercells, with Born charges found by perturbation theory with PBEsol+U, on the crystal as relaxed in that, with a U of 7 eV on Cu.", "The strongest bonds set the cubic forces' share, which says little of a loosely held atom.", "The carriers' medians are weighted by the heat that each mode carries, and that of the free path needn't be the product of the other two. These medians follow whichever modes still carry the heat, so more scattering can raise them.", "Branches are counted from the lowest at each wavevector.", "The phonons' mesh has 490 wavevectors, and a listed mode's share of the heat is that of all its equivalent wavevectors together. The modes nearest Γ also stand for the longer waves that the mesh misses, so their shares, and those of the lowest frequencies, depend on the mesh.", "Tunnelling between branches is in the conductivity, and is left out of the shares of the heat and of the medians.", "The grains' walls are taken to scatter every phonon. The values by axis within one grain have the bulk crystal's tunnelling.", "The heat capacity and the diffusivity too are the vibrations' alone.", "Wavevectors q are in the reciprocal axes of the conventional cell.", "The remaining notes are on the crystal's structure and ground state.", "r²SCAN binds monovalent Cu in oxides too weakly against divalent Cu and the metal, by about 0.1 eV for each Cu atom in our test against measurement. So it makes Cu₂O unstable against CuO and Cu, though the real one is stable.", "r²SCAN can choose the wrong magnetic order, or give one to a crystal that really has none."], "caution": "The crystal's structure or ground state is in some doubt; see the notes after the results.", "structure": {"origin_choice": 2, "cell": {"a": 5.871, "c": 10.718}, "sites": [["Ag", "8c", 0, 0, 0], ["Cu", "8d", 0, 0, 0.5], ["O", "4b", 0, 0.25, 0.375], ["O", "8e", 0, 0.25, 0.1372]], "relaxed_in": "r²SCAN", "starting_structure": "a measured one from the Crystallography Open Database"}, "values": {"conductivity_W_per_m_K": 5.5, "conductivity_by_axis_W_per_m_K": {"a": 5.9, "b": 5.9, "c": 4.6}, "isotopically_pure_conductivity_W_per_m_K": 5.5, "conductivity_in_100_nm_grains_W_per_m_K": 4.5, "conductivity_by_axis_within_one_100_nm_grain_W_per_m_K": {"a": 5.0, "b": 5.0, "c": 3.5}, "frequency_below_which_heat_is_carried_in_100_nm_grains_cm-1": {"50%": 107, "90%": 278}, "percent_of_heat_by_the_lowest_three_branches_in_100_nm_grains": 32, "lattice_thermal_diffusivity_mm2_per_s": 2.1, "isochoric_heat_capacity_MJ_per_m3_K": 2.6, "heat_carriers": {"median_free_path_nm": 11, "median_speed_km_per_s": 2.0, "median_lifetime_ps": 4.4, "percent_of_heat_capacity_that_carries_half_the_heat": 5.1}, "frequency_below_which_heat_is_carried_cm-1": {"50%": 80, "90%": 271}, "percent_of_heat_by_frequency_cm-1": {"0 to 50": 35, "50 to 100": 21, "100 to 150": 8, "150 to 200": 12, "200 to 250": 11, "250 to 300": 8, "300 to 350": 2, "over 350": 4}, "percent_of_heat_by_branch": {"1": 18, "2": 13, "3": 10, "4": 4, "5": 4, "6": 1, "7 to 42": 51}, "modes_that_carry_the_most_heat": [{"branch": 2, "at": "q = (1/7, 0, 0)", "equivalent_wavevectors": 4, "frequency_cm-1": 10, "speed_km_per_s": 1.4, "lifetime_ps": 170, "percent_of_heat": 2.6}, {"branch": 1, "at": "q = (1/7, 0, 1/5)", "equivalent_wavevectors": 8, "frequency_cm-1": 12, "speed_km_per_s": 1.2, "lifetime_ps": 150, "percent_of_heat": 2.4}, {"branch": 2, "at": "q = (1/7, 0, 1/5)", "equivalent_wavevectors": 8, "frequency_cm-1": 26, "speed_km_per_s": 2.4, "lifetime_ps": 29, "percent_of_heat": 1.9}, {"branch": 1, "at": "q = (1/7, 0, 0)", "equivalent_wavevectors": 4, "frequency_cm-1": 8, "speed_km_per_s": 0.97, "lifetime_ps": 260, "percent_of_heat": 1.9}, {"branch": 1, "at": "q = (1/7, 1/7, 1/5)", "equivalent_wavevectors": 8, "frequency_cm-1": 25, "speed_km_per_s": 2.0, "lifetime_ps": 36, "percent_of_heat": 1.6}, {"branch": 3, "at": "q = (0, 0, 1/5)", "equivalent_wavevectors": 2, "frequency_cm-1": 37, "speed_km_per_s": 5.6, "lifetime_ps": 20, "percent_of_heat": 1.5}, {"branch": 5, "at": "q = (1/7, 0, 1/5)", "equivalent_wavevectors": 8, "frequency_cm-1": 51, "speed_km_per_s": 3.3, "lifetime_ps": 11, "percent_of_heat": 1.4}, {"branch": 1, "at": "q = (0, 0, 1/5)", "equivalent_wavevectors": 2, "frequency_cm-1": 8, "speed_km_per_s": 1.2, "lifetime_ps": 320, "percent_of_heat": 1.2}], "heat_capacity_weighted_anharmonic_linewidth_percent_of_frequency": 2.2, "cubic_forces_at_classical_thermal_displacements_percent_of_harmonic": 20, "four_phonon_percent_of_heat_carrying_phonons_scattering": 14, "tunnelling_percent_of_conductivity": 8}, "ground_state": {"method": "r²SCAN", "program": "dft", "energy_above_hull_meV_per_atom": 8, "magnetic_order": "antiferromagnetic"}, "notes_on_the_results": {"notes": ["The forces are those of the antiferromagnetic state that was calculated, at 0 K. Its spins then have less symmetry than the crystal, so the fit averages the force constants over their domains, and misses the harmonic forces by 3.1%. Heat that the spins carry is left out, and so is their scattering of phonons. That scattering would lower the lattice's part, above all where the spins are disordered. In our test at 300 K, MnF₂, MnO and MnTe, and NiO and Fe₂O₃ with a U, came out at 0.7 to 1.4 times their measured conductivities, but Cr₂O₃ at 3.4 times.", "The conductivity would be 17% higher without four-phonon scattering, and unchanged in the relaxation-time approximation.", "Our own correction for the longest sound waves, which phono3py's mesh samples poorly, gives 6% of the conductivity.", "Tunnelling isn't calculated again for the mean values without four-phonon scattering, with one isotope of each element and in grains, but is held at 0.45 W/(m K).", "By the fitted force constants, the lowest optical mode at Γ is 39 cm⁻¹, with 89% of its kinetic energy on Ag; and the lowest mode of the waves that double the cell, at the zone-boundary point q = (0, 0, 1), is 23 cm⁻¹, moving the atoms mostly perpendicular to c, with 88% of its kinetic energy on Ag. Under 40 cm⁻¹ the fit can be off by tens of cm⁻¹, and can hide a weak instability.", "A separate calculation of its harmonic spectrum, by frozen waves, found no imaginary mode at its own wavevectors.", "The remaining notes are on the crystal's structure and ground state.", "In its magnetic order, a distortion strains the crystal by up to 1.0% and shifts atoms by up to 0.02 Å, which is averaged out in the structure that is given.", "Without a U, the gap in r²SCAN of a compound with moments on an open d shell can be several times too narrow."]}, "run_times": {"this_property": ["Drawing of randomly displaced supercells: 2 s on 4 vCPUs (Intel Xeon).", "r²SCAN single point, 42 runs (spin-polarised): from 47 s (112 atoms, 4 k-points) to 4.7 min (140 atoms, 12 k-points) on 16 vCPUs (AMD EPYC), summing to 70 min.", "PBEsol+U single point, 2 runs (28 atoms, 32 k-points, spin-polarised): 20 to 23 s each on 4 vCPUs (AMD EPYC).", "PBEsol+U single point (28 atoms, 128 k-points, spin-polarised): 33 s on 16 vCPUs (AMD EPYC).", "PBEsol+U search for the lowest filling of the orbitals (28 atoms, 8 k-points, spin-polarised, light settings): 29 s on 4 vCPUs (AMD EPYC).", "PBEsol+U relaxation (28 atoms, 60 k-points, spin-polarised, 6 steps): 43 s on 16 vCPUs (AMD EPYC).", "PBEsol+U single point with band energies, 2 runs (28 atoms, 128 k-points, spin-polarised): 27 s (bands at 4 k-points) and 64 s (bands at 76 k-points) on 16 vCPUs (AMD EPYC).", "PBEsol+U DFPT permittivity and Born charges with their ground state (28 atoms, 60 k-points, 1,296-point k-mesh for the field's response in a reduced basis, spin-polarised): 19 min on 32 vCPUs (Intel Xeon).", "phono3py and FourPhonon, phonon Boltzmann transport with three-phonon scattering and randomly sampled four-phonon processes, after a fit of force constants to given forces (14 atoms, 490 three-phonon q-points): 4.9 min on 16 vCPUs (AMD EPYC).", "Together these used 31 vCPU-hours."]}}